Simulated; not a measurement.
{"formula": "Sr2NiIr3Sb4", "space_group": "P-4m2", "property": "Bader charges", "method": {"name": "r²SCAN, with Bader's analysis of the density", "program": "our DFT code", "known_error": "In our tests on over 100 crystals, our DFT code's and VASP's mean charges of an element differed by 0.01 e in the median, and by about 0.3 e at most, in perchlorates, where our DFT code's match a calculation with all the electrons."}, "notes": ["Sites are numbered by element in the order of the structure's list, and are given only where an element's atoms differ by 0.05 e or more.", "A Bader charge is not an oxidation state: in a salt it's usually smaller, and in an alloy it also counts how the atoms share the space.", "Our own script averages the atoms' charges, and gives any maximum of the density on a bond between two like atoms of a non-metal or metalloid to those atoms.", "Electrons between the atoms, as in an electride, count as an atom's unless the density has a maximum there.", "The values leave out spin–orbit coupling."], "values": {"mean_charges_e": {"Sr": 1.42, "Ni": -0.16, "Ir": -1.19, "Sb": 0.22}, "charges_of_unlike_sites_e": {"Ir1": -1.05, "Ir2": -1.26, "Sb1": 0.39, "Sb2": 0.39, "Sb3": 0.05}, "mean_basin_volumes_Å3": {"Sr": 18.4, "Ni": 16.4, "Ir": 25.4, "Sb": 22.6}}, "structure": {"cell": {"a": 4.608, "c": 10.366}, "sites": [["Sr", "2g", 0, 0.5, 0.2461], ["Ni", "1a", 0, 0, 0], ["Ir", "1b", 0.5, 0.5, 0], ["Ir", "2g", 0, 0.5, 0.6226], ["Sb", "1c", 0.5, 0.5, 0.5], ["Sb", "1d", 0, 0, 0.5], ["Sb", "2g", 0, 0.5, 0.8766]], "relaxed_in": "r²SCAN", "starting_structure": "a calculated one from the Alexandria database"}, "ground_state": {"method": "r²SCAN", "program": "our DFT code", "energy_above_hull_meV_per_atom": 40, "magnetic_order": "none"}, "run_times": {"this_property": ["Our DFT code, r²SCAN single point with Bader charges (10 atoms, 384 k-points): 30 s on 4 vCPUs (AMD EPYC)."]}}